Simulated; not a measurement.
{"formula": "MgHg3Se4", "space_group": "I-42m", "property": "surface energy and band edges", "of": {"face": "(0 0 1)", "termination": "half a plane of Hg, with 2 Se at 1.56 Å beneath it as cut"}, "method": {"name": "r²SCAN+rVV10 on a slab, with HSE06 for the band edges that are marked so", "program": "dft", "known_error": "In our tests on ten faces, ionisation energies were on average 0.4 eV off in HSE06 and 0.8 in r²SCAN, and up to 1.1 and 1.7 too low (MgO), and seven faces' affinities 0.3 and 0.4 eV off on average, and up to 0.9 and 1.2; the surface energy is untested."}, "notes": ["The cut leaves half of one plane on each side, and a face that ends in a whole plane can have very different values.", "The cut breaks 10.8 Hg–Se (2.66 Å) bonds per nm², for the two new faces together.", "The slab is bare and stoichiometric. A learned potential (PET-OMat) chose its cut and starting positions, from which r²SCAN+rVV10 relaxed it, with its middle held. A reconstruction may have been missed.", "The values leave out spin–orbit coupling."], "caution": "Some of these results are doubtful; see the notes after them.", "structure": {"cell": {"a": 6.089, "c": 12.171}, "sites": [["Mg", "2a", 0, 0, 0], ["Hg", "2b", 0, 0, 0.5], ["Hg", "4d", 0, 0.5, 0.25], ["Se", "8i", 0.2431, 0.2431, 0.1218]], "relaxed_in": "r²SCAN+rVV10", "starting_structure": "a calculated one from the Alexandria database", "slab": {"atoms": 32, "thickness_A": 24.3, "surface_cell": {"a": 6.09, "b": 6.09, "gamma": 90.0}}}, "values": {"surface_energy_J_per_m2": 0.27, "ionisation_energy_eV": 5.63, "electron_affinity_eV": 5.34, "ionisation_energy_hse06_eV": 5.89, "electron_affinity_hse06_eV": 5.11, "gap_at_face_eV": 0.3, "tensile_surface_stress_averaged_over_directions_N_per_m": 0.2, "outer_atoms_move_out_from_slab_middle_A": {"Hg": -1.32}}, "ground_state": {"method": "r²SCAN+rVV10", "program": "dft", "energy_above_hull_meV_per_atom": 36, "magnetic_order": "none"}, "notes_on_the_results": {"notes": ["Relaxing moves Hg atoms by up to 1.3 Å, so the values are of a face that has rearranged, and may no longer end as it was cut.", "The remaining notes are on the crystal's structure and ground state.", "In r²SCAN+rVV10, a gap as narrow as this crystal's is often half the real one, or less."]}, "run_times": {"this_property": ["The learned potential PET-OMat, first guess at the structure, which DFT may not use (8 atoms): 11 s on 4 vCPUs (Intel Xeon).", "The learned potential PET-OMat, screening and relaxations of candidate slabs, 3 runs (at most 128 atoms): from 35 s (1 face) to 3.8 min (13 faces) on 16 vCPUs (Intel Xeon), summing to 6.3 min.", "r²SCAN+rVV10 relaxation in a fixed cell, 6 runs (cell with vacuum): from 23 s (24 atoms, 9 k-points, 4 steps) to 2.1 min (64 atoms, 8 k-points, 6 steps) on 16 vCPUs (AMD EPYC), summing to 5.9 min.", "r²SCAN+rVV10 single point, 8 runs (cell with vacuum): from 19 s (24 atoms, 16 k-points) to 82 s (64 atoms, 15 k-points) on 16 vCPUs, summing to 5.2 min.", "r²SCAN+rVV10 single point, 5 runs: from 17 s (8 atoms, 128 k-points) to 60 s (16 atoms, 105 k-points) on 4 vCPUs (AMD EPYC), summing to 2.9 min.", "r²SCAN+rVV10 single point with band energies, 3 runs (cell with vacuum): from 48 s (32 atoms, 25 k-points, bands at 16 k-points) to 2.9 min (64 atoms, 15 k-points, bands at 14 k-points) on 16 vCPUs, summing to 4.7 min.", "r²SCAN+rVV10 single point with band energies (8 atoms, 75 k-points, bands at 1 k-point): 10 s on 4 vCPUs (AMD EPYC).", "HSE06 single point (8 atoms, 75 k-points): 18 s on 16 vCPUs (AMD EPYC).", "HSE06 single point with band energies (8 atoms, 75 k-points, bands at 3 k-points): 39 s on 16 vCPUs (AMD EPYC).", "HSE06 single point, 3 runs (cell with vacuum): from 65 s (24 atoms, 9 k-points) to 6.5 min (48 atoms, 6 k-points) on 16 vCPUs (AMD EPYC), summing to 9.3 min.", "Together these used 8.9 vCPU-hours.", "These runs were for 3 cuts of its faces together."]}}